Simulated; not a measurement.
{"formula": "YAuSe2", "space_group": "P-42_1m", "property": "phonon spectrum", "method": {"name": "harmonic phonons by finite displacements in r²SCAN", "program": "Our DFT code for the forces and phonopy 4.13 for the interpolation, with our own scripts for the force constants and sums", "known_error": "In our tests of r²SCAN, 11 of 136 crystals with a measured structure had an imaginary mode, and in 7 crystals whose lowest mode was at 20i to 73i cm⁻¹, VASP's lay within 9 cm⁻¹ of it."}, "notes": ["The force constants are from frozen waves at 6 distinct wavevectors, on a superlattice that is at least 8 Å across.", "The LO–TO splitting is from Born charges and ε∞ found by perturbation theory in our DFT code with r²SCAN.", "The optical frequencies at Γ are without the shift of the longitudinal modes.", "The zone's boundary is listed only where a wave doubles the cell.", "The dispersion's lines are in the reciprocal axes of the conventional cell, and run from Γ up to the wave that doubles the primitive cell. A point with * is interpolated, which is least sure for the lowest branches, and can make a real mode imaginary. At ζ = 0 the longitudinal modes have their shift for that direction. On a superlattice under 10 Å across, a low mode with * can be off by half or more, as one was in our test of HfVGe.", "A negative frequency is an imaginary one.", "The values leave out spin–orbit coupling."], "caution": "Some of these results are doubtful; see the notes after them.", "structure": {"cell": {"a": 6.564, "c": 4.478}, "sites": [["Y", "2c", 0, 0.5, 0.1902], ["Au", "2a", 0, 0, 0], ["Se", "4e", 0.2003, 0.7003, 0.7112]], "relaxed_in": "r²SCAN", "starting_structure": "a calculated one from the Alexandria database"}, "values": {"has_imaginary_modes": true, "most_imaginary_frequency_cm-1": -7, "most_imaginary_at": "Γ", "highest_frequency_cm-1": 227, "optical_frequencies_at_gamma_cm-1": [-7, 33, 33, 49, 49, 68, 77, 96, 122, 122, 139, 139, 153, 155, 167, 167, 175, 178, 194, 194, 199], "highest_longitudinal_frequency_at_gamma_cm-1": 224, "frequencies_at_zone_boundary_cm-1": {"Z": [18, 27, 27, 37, 37, 49, 75, 75, 97, 97, 114, 117, 127, 131, 131, 138, 165, 167, 167, 173, 188, 197, 197, 205], "M": [24, 24, 35, 35, 40, 40, 56, 56, 82, 82, 111, 111, 131, 131, 150, 150, 169, 169, 173, 173, 194, 194, 194, 194], "X": [25, 25, 34, 34, 37, 37, 74, 74, 82, 82, 104, 104, 126, 126, 148, 148, 160, 160, 171, 171, 180, 180, 223, 223], "A": [26, 26, 34, 34, 45, 45, 47, 47, 100, 100, 109, 109, 126, 126, 129, 129, 171, 171, 172, 172, 196, 196, 200, 200], "R": [26, 26, 33, 33, 44, 44, 68, 68, 78, 78, 112, 112, 128, 128, 145, 145, 165, 165, 176, 176, 184, 184, 205, 205]}, "dispersion_cm-1": {"(ζ, 0, 0)": {"ζ = 0": [-7, 0, 0, 0, 33, 33, 49, 50, 67, 77, 96, 122, 132, 139, 145, 153, 155, 167, 171, 175, 178, 194, 199, 224], "ζ = 1/8*": [5, 11, 15, 19, 34, 38, 50, 50, 69, 77, 96, 122, 130, 138, 145, 152, 157, 167, 168, 175, 179, 188, 205, 225], "ζ = 1/4*": [16, 21, 23, 28, 38, 41, 54, 63, 72, 77, 97, 121, 127, 134, 146, 150, 160, 164, 166, 175, 180, 182, 213, 225], "ζ = 3/8*": [22, 25, 29, 33, 39, 39, 65, 75, 75, 86, 92, 116, 125, 130, 147, 149, 161, 161, 167, 173, 180, 180, 219, 225], "ζ = 1/2": [25, 25, 34, 34, 37, 37, 74, 74, 82, 82, 104, 104, 126, 126, 148, 148, 160, 160, 171, 171, 180, 180, 223, 223]}, "(ζ, ζ, 0)": {"ζ = 0": [-7, 0, 0, 0, 33, 33, 49, 50, 67, 77, 96, 122, 132, 139, 145, 153, 155, 167, 171, 175, 178, 194, 199, 224], "ζ = 1/8*": [8, 16, 16, 25, 36, 40, 48, 55, 70, 78, 97, 124, 125, 139, 145, 152, 157, 165, 168, 175, 179, 194, 199, 226], "ζ = 1/4*": [20, 25, 27, 33, 36, 43, 49, 70, 79, 86, 101, 104, 127, 138, 146, 150, 158, 165, 171, 174, 179, 195, 198, 225], "ζ = 3/8*": [23, 28, 32, 33, 38, 41, 55, 69, 81, 82, 106, 107, 130, 133, 149, 150, 167, 168, 171, 172, 180, 194, 195, 214], "ζ = 1/2": [24, 24, 35, 35, 40, 40, 56, 56, 82, 82, 111, 111, 131, 131, 150, 150, 169, 169, 173, 173, 194, 194, 194, 194]}, "(0, 0, ζ)": {"ζ = 0": [-7, 0, 0, 0, 33, 33, 49, 49, 68, 77, 96, 122, 122, 139, 139, 153, 167, 167, 175, 178, 194, 194, 194, 220], "ζ = 1/8*": [5, 16, 16, 30, 36, 36, 51, 51, 69, 86, 99, 118, 118, 138, 138, 152, 167, 167, 175, 177, 192, 195, 195, 218], "ζ = 1/4*": [13, 23, 23, 39, 39, 44, 59, 59, 83, 102, 108, 110, 110, 136, 136, 149, 167, 167, 172, 175, 189, 196, 196, 214], "ζ = 3/8*": [17, 26, 26, 38, 38, 48, 70, 70, 101, 101, 104, 113, 119, 133, 133, 143, 167, 167, 167, 174, 188, 197, 197, 208], "ζ = 1/2": [18, 27, 27, 37, 37, 49, 75, 75, 97, 97, 114, 117, 127, 131, 131, 138, 165, 167, 167, 173, 188, 197, 197, 205]}}, "density_of_states": {"bin_width_cm-1": 20, "percent_of_modes": [3, 16, 8, 8, 8, 8, 11, 6, 17, 9, 6, 1], "percent_imaginary": "<0.1"}, "mean_frequency_cm-1": null, "zero_point_energy_meV_per_atom": null, "vibrational_entropy_J_per_K_mol_atoms": null, "isochoric_heat_capacity_J_per_K_mol_atoms": null}, "ground_state": {"method": "r²SCAN", "program": "our DFT code", "energy_above_hull_meV_per_atom": 93, "magnetic_order": "none"}, "notes_on_the_results": {"notes": ["There are imaginary modes at 1 of the 6 wavevectors that were calculated. The lowest calculated mode is 7i cm⁻¹ at Γ. It has 100% of its kinetic energy on Au, and moves the atoms mostly along c. Au moves furthest. So the crystal would probably distort at 0 K, unless zero-point motion prevents it. Heat can make such a structure stable, which harmonic phonons can't show.", "The sums over the modes don't count as values, since they need every mode to be real. With every imaginary mode taken as a real one of the same size, the sums over the zone give a mean frequency of 113 cm⁻¹, a zero-point energy of 21.1 meV per atom, and at 298 K an entropy of 45.7 and a heat capacity of 24.2 J/(K·mol of atoms).", "The remaining notes are on the crystal's structure and ground state.", "Another structure of this formula, one built by analogy with a form of YAgSe₂, in space group Pnma, lies 37 meV per atom below the crystal.", "At its size, the gap in r²SCAN is typically 20 to 40% too narrow, by our tests, and can be under half the real one."]}, "run_times": {"this_property": ["Our DFT code, r²SCAN single point (8 atoms, 384 k-points): 37 s on 4 vCPUs (Intel Xeon).", "Our DFT code, r²SCAN single point, 33 runs: from 12 s (8 atoms, 384 k-points) to 94 s (16 atoms, 192 k-points) on 16 vCPUs, summing to 27 min.", "Our DFT code, r²SCAN DFPT permittivity and Born charges with their ground state (8 atoms, 192 k-points, further k-points of its own for the field's response): 34 s on 16 vCPUs (AMD EPYC).", "phonopy, phonon spectrum and thermal properties from given force constants (8 atoms): 2 s on 4 vCPUs (AMD EPYC).", "phonopy, phonon density of states from given force constants (8 atoms): 2 s on 4 vCPUs (AMD EPYC).", "phonopy, phonon dispersion from given force constants (8 atoms): 2 s on 4 vCPUs (AMD EPYC).", "Together these used 7.5 vCPU-hours."]}}